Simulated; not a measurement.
{"material": "amorphous SiO₂/largely crystalline HfO₂ with an oxide layer of Pr, at 3.6×10¹⁴ cations/cm²", "family": "thinner and thicker dipole layers between amorphous silica and largely crystalline hafnia", "design": {"dopant": "Pr", "codopant": null, "share": 50, "cations": 4}, "added_cations_1e14_per_cm2": {"Pr": 3.63}, "method": "Learned potentials made this structure. NEP89 quenched the two films, and PET-MAD relaxed them, and then, with every mass set to 25 u, melted the middle of the stack at 5000 K, held it at 3200 K for 4.5 ps, cooled it to 1400 K in 9 ps and then to 100 K, and relaxed it. r²SCAN in our DFT code at 500 eV (PAW, Γ point, dipole correction) then relaxed it for up to 12 steps, towards 0.12 eV/Å. Atoms tagged 0 stayed where the potentials put them, and those tagged 2 moved as one body. The undoped stacks' and crystalline oxides' values were calculated beforehand in our DFT code, with the same PAW files. A threshold shift is the vacuum step of a blank, which is the same stack with a layer of HfO₂, less this stack's. The learned potential is poor for open 4f shells, so it melted La in place of Pr, and only the DFT relaxation tells the two apart. There Pr is trivalent, with its 4f electrons held in the core, so their levels are left out of the gap. The blank's layer has as many cations as this one. What HSE06 adds to the blank is taken from a blank with eight. No cell was tested for whether bonds still join the silica to the hafnia.", "check_against_measurements": "At this dose the method failed its check. With La, Al and Y, mean shifts from the blank were 0.165 V off, where predicting no shift gives 0.166, though the three came out in the measured order. From the stack with no layer, which wasn't the check's zero, they were 0.05 V off. The measured values were interpolated or scaled from other doses, and the other elements and quantities are unchecked at this one. No measured shift was compared for Pr.", "limits": "There is no silicon channel, gate metal or fixed charge, and the layer was put at the interface by hand. The potentials have no explicit long-range electrostatics. PET-MAD's energies favour large dipoles more than r²SCAN's do, so it probably exaggerates differences between layers. The slab's free faces can set its gap. The melt's height is fixed by an assumed volume for each oxide, which the added thickness mostly repeats.", "note": "This is one small glass. Its step scatters from glass to glass by 0.6 to 1.2 V, depending on the layer, so only the mean of many is a prediction. A state's shares are as our DFT code divides it among the atoms, and another division would give other shares.", "caution": "Some of these results are doubtful; see the notes after them.", "zero_of_the_shifts": "The blank only adds HfO₂ to HfO₂, which should shift nothing, yet its vacuum step lies 0.21 ± 0.05 V from that of the stack with no layer, for an unknown cause. So the zero of these shifts is unsure by about that much, and those from the blank were mostly more negative than the measured ones.", "threshold_shift_of_all_cells_V": {"mean": -0.309, "standard_error": 0.072, "cells": 127, "mean_from_the_stack_with_no_layer": -0.095}, "r2SCAN": {"vacuum_step_hafnia_less_silica_eV": -0.657, "slab_gap_eV": 4.222, "highest_filled_state_shares": {"Si": 0.0, "O": 0.95, "Hf": 0.04, "Pr": 0.01}, "lowest_empty_state_shares": {"Si": 0.0, "O": 0.39, "Hf": 0.61, "Pr": 0.0}, "threshold_shift_V": -0.031, "largest_force_left_eV_per_angstrom": 0.105, "dopants": {"Pr": {"effective_coordination_number": 5.2, "oxygen_bond_angstrom": 2.404, "share_of_its_oxygens_on_Si": 0.55, "share_of_its_oxygens_on_Hf": 0.73}}, "Si_O_Si_bridges": 42, "oxygens_on_one_Si": 12, "O_O_bonds": 0}, "structure_from_the_learned_potentials": {"cell_angstrom": [10.5, 10.5, 28.0], "elements": "Si O O O O O O O O O Si O Si O O Si Si Si O O O O Si O O O O O Si O O Si O O O Si Si O O O O O O O O Si O Si O O Si Si Si O Si Si Si Si O O Si O O Si O O O Si O O Si O O O Hf Hf Hf O O Hf Hf O O O O Hf O O O Hf O O Hf O O O Hf O O Hf Hf Hf O Hf O O O O Hf O Hf O O O Hf Hf O O O O Hf O Hf O Hf O O O O Hf O O O O O O O Hf O O O O Hf Hf O O O Pr O O Pr O Pr Pr", "tags": "1011111110001011000010010010010011111100010010001011111110001100110001112112111111112222111212121212212112212222211121222121221212221121112112221111111111", "positions_angstrom": [[6.855, 3.884, 12.925], [1.604, 3.578, 8.635], [8.994, 1.485, 9.893], [0.618, 0.195, 9.884], [7.351, 5.194, 12.033], [8.039, 9.628, 9.828], [7.318, 10.19, 12.482], [5.524, 4.272, 10.073], [5.521, 9.633, 10.625], [5.848, 6.997, 8.998], [1.526, 3.075, 7.102], [8.261, 9.441, 5.371], [10.391, 1.337, 10.747], [1.726, 1.472, 7.037], [9.604, 6.665, 11.829], [1.8, 0.314, 15.987], [8.939, 3.014, 6.017], [4.393, 4.19, 7.044], [9.164, 0.213, 7.494], [5.529, 4.785, 5.985], [4.538, 1.545, 10.211], [5.599, 0.946, 6.199], [9.341, 0.075, 5.876], [0.762, 2.496, 14.229], [7.541, 5.536, 7.555], [2.897, 3.779, 6.438], [3.112, 3.649, 10.918], [0.413, 10.182, 5.614], [8.28, 0.438, 8.814], [1.353, 7.204, 12.603], [4.138, 5.215, 8.277], [7.196, 8.347, 6.003], [1.177, 5.391, 10.657], [7.206, 7.812, 11.698], [2.81, 1.32, 12.974], [1.256, 1.172, 13.396], [1.507, 9.419, 9.496], [7.962, 2.834, 13.3], [1.435, 9.415, 7.854], [3.192, 10.084, 5.966], [8.231, 4.339, 5.314], [0.067, 0.836, 12.299], [5.116, 2.912, 7.74], [6.744, 0.899, 8.529], [8.312, 6.468, 9.744], [7.1, 5.345, 5.995], [7.702, 2.66, 7.041], [7.386, 6.855, 8.499], [2.965, 9.759, 10.14], [7.171, 6.848, 5.315], [1.624, 3.873, 10.221], [4.894, 5.762, 9.605], [4.667, 3.074, 10.789], [0.58, 2.806, 10.822], [4.406, 10.433, 9.788], [8.078, 6.472, 11.34], [7.049, 9.406, 11.122], [1.708, 10.411, 6.598], [7.702, 8.119, 7.532], [9.097, 1.572, 5.225], [5.119, 4.967, 15.372], [1.3, 5.313, 14.611], [4.488, 10.1, 8.195], [6.295, 1.896, 7.338], [0.891, 8.015, 10.102], [5.46, 3.088, 12.271], [5.653, 8.899, 6.021], [4.717, 10.113, 6.586], [10.487, 3.394, 6.528], [4.108, 6.345, 10.866], [0.622, 6.844, 11.215], [4.984, 6.548, 14.935], [4.754, 5.971, 22.775], [1.312, 6.112, 19.161], [4.116, 8.367, 15.728], [6.193, 9.474, 21.248], [0.606, 4.301, 18.417], [6.089, 3.054, 19.007], [5.309, 4.584, 16.932], [7.15, 10.43, 17.377], [2.103, 7.911, 18.521], [3.814, 7.19, 17.482], [2.638, 7.693, 14.618], [2.774, 1.631, 15.809], [2.312, 5.973, 22.723], [0.942, 2.473, 21.243], [10.005, 9.473, 22.774], [5.078, 0.724, 20.957], [8.477, 1.328, 17.887], [7.345, 4.624, 18.196], [7.856, 3.776, 16.598], [10.327, 7.723, 20.96], [5.538, 7.712, 18.458], [5.079, 7.722, 20.961], [5.994, 8.65, 16.671], [10.328, 4.224, 20.959], [10.138, 0.565, 18.625], [2.312, 2.473, 22.716], [2.676, 9.605, 16.614], [8.858, 4.221, 22.352], [6.196, 2.473, 21.253], [0.756, 7.14, 14.813], [10.005, 5.972, 22.774], [9.182, 7.321, 17.356], [3.719, 9.141, 19.004], [5.078, 4.222, 20.96], [2.354, 0.72, 20.761], [0.793, 7.402, 16.874], [0.944, 5.974, 21.248], [2.312, 9.476, 22.721], [3.606, 4.22, 22.349], [7.563, 2.476, 22.73], [7.606, 4.218, 20.768], [6.184, 9.614, 19.132], [4.293, 4.029, 18.734], [1.905, 3.604, 15.603], [7.606, 0.728, 20.768], [6.257, 4.437, 14.338], [7.605, 7.722, 20.767], [4.753, 9.472, 22.772], [3.606, 0.721, 22.346], [0.17, 3.686, 16.589], [6.192, 5.972, 21.25], [0.464, 2.408, 19.144], [3.607, 7.721, 22.35], [7.563, 9.476, 22.721], [8.858, 9.2, 17.926], [2.356, 4.224, 20.762], [0.873, 9.442, 19.113], [8.858, 7.722, 22.35], [10.006, 2.471, 22.772], [10.327, 0.722, 20.956], [3.784, 4.171, 14.788], [7.275, 6.69, 17.66], [4.754, 2.47, 22.775], [2.518, 4.242, 17.511], [3.534, 2.264, 18.992], [4.364, 0.502, 18.882], [7.563, 5.974, 22.723], [5.594, 5.793, 19.215], [5.323, 0.8, 17.196], [2.356, 7.722, 20.766], [0.943, 9.473, 21.247], [8.859, 0.722, 22.351], [7.616, 0.186, 15.445], [9.213, 7.45, 15.318], [9.346, 5.4, 18.337], [3.333, 6.013, 12.965], [4.926, 9.615, 14.374], [1.192, 10.416, 14.503], [4.68, 1.35, 14.269], [0.511, 0.703, 16.868], [8.97, 2.307, 15.393], [7.233, 8.788, 14.288]]}, "structure_after_r2SCAN": {"cell_angstrom": [10.5, 10.5, 28.0], "elements": "Si O O O O O O O O O Si O Si O O Si Si Si O O O O Si O O O O O Si O O Si O O O Si Si O O O O O O O O Si O Si O O Si Si Si O Si Si Si Si O O Si O O Si O O O Si O O Si O O O Hf Hf Hf O O Hf Hf O O O O Hf O O O Hf O O Hf O O O Hf O O Hf Hf Hf O Hf O O O O Hf O Hf O O O Hf Hf O O O O Hf O Hf O Hf O O O O Hf O O O O O O O Hf O O O O Hf Hf O O O Pr O O Pr O Pr Pr", "tags": "1011111110001011000010010010010011111100010010001011111110001100110001112112111111112222111212121212212112212222211121222121221212221121112112221111111111", "positions_angstrom": [[6.911, 3.926, 12.775], [1.604, 3.578, 8.635], [8.987, 1.502, 9.87], [0.697, 0.369, 9.77], [7.364, 5.233, 11.878], [8.056, 9.612, 9.774], [7.416, 10.305, 12.352], [5.498, 4.289, 10.061], [5.525, 9.663, 10.606], [5.848, 6.997, 8.998], [1.526, 3.075, 7.102], [8.261, 9.441, 5.371], [10.408, 1.434, 10.685], [1.726, 1.472, 7.037], [9.625, 6.712, 11.816], [1.917, 0.486, 15.804], [8.939, 3.014, 6.017], [4.393, 4.19, 7.044], [9.164, 0.213, 7.494], [5.529, 4.785, 5.985], [4.497, 1.572, 10.163], [5.599, 0.946, 6.199], [9.341, 0.075, 5.876], [0.878, 2.623, 14.045], [7.541, 5.536, 7.555], [2.897, 3.779, 6.438], [3.085, 3.705, 10.894], [0.413, 10.182, 5.614], [8.28, 0.438, 8.814], [1.382, 7.368, 12.473], [4.138, 5.215, 8.277], [7.196, 8.347, 6.003], [1.177, 5.496, 10.564], [7.228, 7.869, 11.677], [2.936, 1.461, 12.806], [1.396, 1.289, 13.234], [1.492, 9.504, 9.481], [8.039, 2.904, 13.139], [1.435, 9.415, 7.854], [3.192, 10.084, 5.966], [8.231, 4.339, 5.314], [0.172, 0.889, 12.199], [5.116, 2.912, 7.74], [6.744, 0.899, 8.529], [8.369, 6.554, 9.71], [7.1, 5.345, 5.995], [7.702, 2.66, 7.041], [7.386, 6.855, 8.499], [2.955, 9.765, 10.146], [7.171, 6.848, 5.315], [1.603, 3.955, 10.202], [4.883, 5.776, 9.591], [4.627, 3.091, 10.765], [0.503, 2.945, 10.802], [4.39, 10.45, 9.784], [8.108, 6.538, 11.299], [7.064, 9.454, 11.069], [1.708, 10.411, 6.598], [7.702, 8.119, 7.532], [9.097, 1.572, 5.225], [5.221, 5.152, 15.148], [1.39, 5.476, 14.403], [4.488, 10.1, 8.195], [6.295, 1.896, 7.338], [0.784, 8.137, 10.05], [5.502, 3.088, 12.201], [5.653, 8.899, 6.021], [4.717, 10.113, 6.586], [10.487, 3.394, 6.528], [4.068, 6.412, 10.783], [0.61, 6.937, 11.138], [5.106, 6.726, 14.675], [5.018, 6.262, 22.479], [1.499, 6.393, 18.878], [4.219, 8.542, 15.48], [6.457, 9.765, 20.952], [0.75, 4.577, 18.166], [6.276, 3.318, 18.741], [5.431, 4.835, 16.708], [7.331, 10.709, 17.113], [2.277, 8.201, 18.23], [3.979, 7.41, 17.258], [2.715, 7.861, 14.438], [2.896, 1.799, 15.644], [2.576, 6.264, 22.427], [1.207, 2.764, 20.947], [10.269, 9.764, 22.478], [5.342, 1.015, 20.661], [8.638, 1.628, 17.597], [7.504, 4.88, 17.878], [7.996, 4.055, 16.281], [10.591, 8.014, 20.664], [5.698, 7.991, 18.194], [5.343, 8.013, 20.665], [6.124, 8.909, 16.408], [10.592, 4.515, 20.663], [10.269, 0.842, 18.406], [2.576, 2.764, 22.42], [2.782, 9.764, 16.429], [9.123, 4.512, 22.056], [6.46, 2.764, 20.957], [0.817, 7.315, 14.597], [10.269, 6.263, 22.478], [9.325, 7.595, 17.155], [3.934, 9.418, 18.714], [5.342, 4.513, 20.664], [2.618, 1.012, 20.465], [0.906, 7.64, 16.638], [1.208, 6.265, 20.952], [2.577, 9.768, 22.425], [3.87, 4.511, 22.053], [7.828, 2.766, 22.434], [7.87, 4.509, 20.472], [6.383, 9.909, 18.848], [4.441, 4.312, 18.508], [2.01, 3.778, 15.409], [7.87, 1.019, 20.472], [6.333, 4.535, 14.159], [7.869, 8.014, 20.471], [5.018, 9.763, 22.476], [3.87, 1.012, 22.05], [0.29, 3.89, 16.377], [6.457, 6.262, 20.954], [0.66, 2.676, 18.871], [3.872, 8.012, 22.054], [7.827, 9.767, 22.425], [9.012, 9.488, 17.702], [2.62, 4.515, 20.466], [1.065, 9.741, 18.834], [9.122, 8.013, 22.054], [10.271, 2.762, 22.476], [10.591, 1.013, 20.66], [3.871, 4.375, 14.588], [7.428, 6.962, 17.337], [5.018, 2.761, 22.479], [2.65, 4.487, 17.268], [3.732, 2.538, 18.7], [4.569, 0.783, 18.608], [7.828, 6.265, 22.427], [5.807, 6.084, 18.942], [5.489, 1.07, 16.877], [2.62, 8.013, 20.47], [1.207, 9.764, 20.951], [9.123, 1.013, 22.055], [7.811, 0.405, 15.201], [9.306, 7.706, 15.108], [9.494, 5.67, 18.074], [3.353, 6.163, 12.893], [5.021, 9.77, 14.155], [1.339, 10.54, 14.336], [4.812, 1.512, 14.185], [0.612, 0.928, 16.631], [9.152, 2.477, 15.184], [7.338, 8.932, 14.171]]}, "notes_on_the_results": {"known_limit": "Where our DFT code holds a lanthanide's 4f shell in the core, it uses pslibrary's PAW files with an added f projector. That projector was set by agreement with VASP, so a repeat in VASP isn't wholly independent. "}, "run_times": ["melt and quench of 2 cells with the learned potential PET-MAD, 64 runs (154 atoms): 2,975 to 7,373 s each on 4 vCPUs (AMD EPYC, Intel Xeon).", "r²SCAN relaxation in our DFT code, 128 runs (154 atoms): 126 to 710 s each on 16 vCPUs (AMD EPYC, Intel Xeon).", "HSE06 single point in our DFT code, 4 runs (154 atoms): 412 to 942 s each on 16 vCPUs (AMD EPYC, Intel Xeon)."]}